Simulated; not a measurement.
{"formula": "LuFeO3", "space_group": "Pnma", "property": "the band gap in LAK, TASK, mTASK or HLE17, semilocal stand-ins for a hybrid", "method": {"name": "a meta-GGA made for gaps, starting from the crystal as relaxed in r²SCAN+U (U = 2.5 eV on Fe)", "program": "VASP 6.6.1", "settings": {"functional": "LAK"}, "run_in": "LAK", "in_general": "Each meta-GGA is self-consistent on the ground state's structure and magnetic order, without spin–orbit coupling. Against measured gaps, our mean signed errors for s–p semiconductors and for insulators over 4.5 eV were: TASK +0.1 and −0.5 eV, mTASK +0.4 and +0.5, LAK −0.2 and −2.4, HLE17 −0.3 and −1.7, and r²SCAN −0.6 and −2.5. All were low for oxides with empty d shells, and TASK averaged −0.7 in oxides and fluorides. VASP gives the levels, and our own scripts find the band edges. Any check in GPAW calls Libxc through a wrapper of our own for LAK and HLE17, and makes some of its PAW files afresh."}, "values": {"band_gap_in_LAK_in_eV": 2.13, "excess_of_the_least_direct_gap_over_the_band_gap_in_LAK_in_eV": 0}, "structure": {"cell": {"a": 5.553, "b": 7.588, "c": 5.204}, "sites": [["Lu", "4c", 0.0717, 0.25, 0.478], ["Fe", "4a", 0, 0, 0], ["O", "4c", 0.4519, 0.25, 0.6244], ["O", "8d", 0.1933, 0.5633, 0.6896]], "relaxed_in": "r²SCAN+U (U = 2.5 eV on Fe)", "starting_structure": "a measured one from the Crystallography Open Database"}, "notes_on_the_results": {"notes": ["Band gap in LAK, by VASP, on the structure and in the magnetic order that r²SCAN+U gave: 2.13 eV, direct, at the zone-boundary point k = (0, 0.5, 0.5). Here k is in the reciprocal axes of the conventional cell.", "Band gap in r²SCAN+U itself, by our DFT code in the ground state: 2.74 eV, direct, at the zone-boundary point k = (0, 0.5, 0.5).", "Moments within atomic spheres in LAK: Fe 3.89 μB (r²SCAN+U has 3.93)."]}, "run_times": {"this_calculation": ["VASP, LAK ground state and band-edge search, including its r²SCAN start (20 atoms, 54 k-points, spin-polarised): 49 min on 16 vCPUs (Intel Xeon)."]}}